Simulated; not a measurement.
{"formula": "AlSnSbO6", "space_group": "P-31c", "property": "point defect", "of": {"defect": "Sb vacancy"}, "method": {"name": "r²SCAN supercell at one k-point, searched from several starting structures in PBEsol, corrected for its size, and set against HSE06's band edges", "program": "VASP 6.6.1, with our DFT code for the band edges and the permittivity, and pydefect 0.10.1 for the correction"}, "notes": ["Charges from +3 to −5 were calculated, in a supercell of 72 atoms whose images lie 10.0 Å apart. There, at one mean-value k-point, away from Γ, VASP relaxed 69 defect structures with PBEsol, and then, with r²SCAN, the best at each charge that the defect held. A relaxation stops, often at its first step in the second functional, once it is predicted to gain under 4 meV more in the first or 8 meV in the second, and that gain is counted. One that runs out of steps may have up to 50 meV left. The size correction (after Kumagai and Oba) uses a static permittivity of 10.7 to 12.3 by axis.", "O₂ is taken as no richer than at 1000 K and 1 bar, and all else is at 0 K.", "The remaining notes are on the crystal's structure and ground state.", "The gap in r²SCAN is typically 20 to 30% too narrow, by our tests."], "caution": "Some of these results are doubtful; see the notes after them.", "structure": {"cell": {"a": 4.997, "c": 8.867}, "sites": [["Al", "2c", "1/3", "2/3", 0.25], ["Sn", "2b", 0, 0, 0], ["Sb", "2d", "2/3", "1/3", 0.25], ["O", "12i", 0.0113, 0.3521, 0.1323]], "relaxed_in": "r²SCAN", "starting_structure": "a calculated one from the Alexandria database"}, "values": {"host_band_gap_eV": 3.56, "stable_charges": [3, 2, 1, 0, -1, -2, -3, -4], "further_charges_may_be_stable": true, "transition_levels": [{"charges": "+3/+2", "above_valence_band_eV": 0.64, "below_conduction_band_eV": 2.92}, {"charges": "+2/+1", "above_valence_band_eV": 1.31, "below_conduction_band_eV": 2.25}, {"charges": "+1/0", "above_valence_band_eV": 1.82, "below_conduction_band_eV": 1.74}, {"charges": "0/-1", "above_valence_band_eV": 1.96, "below_conduction_band_eV": 1.6}, {"charges": "-1/-2", "above_valence_band_eV": 2.58, "below_conduction_band_eV": 0.98}, {"charges": "-2/-3", "above_valence_band_eV": 3.32, "below_conduction_band_eV": 0.24}, {"charges": "-3/-4", "above_valence_band_eV": 3.54, "below_conduction_band_eV": 0.02}], "formation_energy_with_fermi_level_at_valence_band_top_eV": {"+3": 5.56, "+2": 6.2, "+1": 7.51, "0": 9.34, "-1": 11.3, "-2": 13.88, "-3": 17.2, "-4": 20.74, "-5": 24.67}, "formation_energy_with_fermi_level_in_mid_gap_eV": 9.29, "growth_for_these_energies": {"favours_the_defect": "most", "chemical_potentials_from_elements_at_0_K_eV": {"Sb": -2.86}, "in_equilibrium_with": ["the phases into which the crystal would decompose, in its place", "O₂ gas at 1000 K and 1 bar", "solid AlSbO₄ from OQMD", "solid Al₂O₃ from the Materials Project"]}, "opposite_growth": {"chemical_potentials_from_elements_at_0_K_eV": {"Sb": -0.5}, "in_equilibrium_with": ["the phases into which the crystal would decompose, in its place", "solid AlSbO₄ from OQMD", "solid Sb₂O₃ from the Materials Project", "solid AlSbO₃ from Alexandria"], "adds_to_formation_energy_eV": 2.36}, "unpaired_electrons": {"+3": 2, "+2": 1, "+1": null, "0": 1, "-1": 2, "-2": null, "-3": 2, "-4": 1}, "capture_of_a_carrier": {"charge_before": 0, "captures": "hole", "zero_phonon_line_eV": 1.82, "relaxation_energy_eV": 0.7, "mean_phonon_energy_meV": null, "huang_rhys_factor": null, "classical_barrier_to_nonradiative_capture_eV": null, "emission_peak_if_radiative_eV": 1.13, "emission_width_at_300_K_eV": 0.51}}, "ground_state": {"method": "r²SCAN", "program": "our DFT code", "energy_above_hull_meV_per_atom": 42, "magnetic_order": "none"}, "notes_on_the_results": {"notes": ["Aligned by the mean electrostatic potential, HSE06's valence-band top lies 0.89 eV below r²SCAN's, and its conduction-band bottom 0.17 eV above r²SCAN's, whose gap is 2.49 eV with the supercell's settings. These values leave out spin–orbit coupling, which hardly changes the ground state's gap. Unless it is said below, a deep level stays put while those edges move, so its depth changes by that edge's shift.", "At a charge of −4, with one unpaired electron and 88% of the atoms' spin on six O, its 6 nearest O (at first 1.98 Å away) move about 0.1 Å outwards. At a charge of −3, with two unpaired electrons and 88% of the atoms' spin on six O, its 6 nearest O (at first 1.98 Å away) move about 0.05 Å outwards. At a charge of −2, with one unpaired electron and 91% of the atoms' spin on six O, its 6 nearest O (at first 1.98 Å away) move by under 0.05 Å on average. At a charge of −1, with two unpaired electrons and 90% of the atoms' spin on four O, its 6 nearest O (at first 1.98 Å away) move by up to 0.2 Å inwards, and two O have formed a bond of 1.47 Å. At a charge of 0, with one unpaired electron and 90% of the atoms' spin on two O, one O atom nearby moves 1.7 Å, into the empty site, and then has 2 O at 1.43 to 1.52 Å.", "These energies put the crystal 42 meV per atom above its competing phases of other formulas, so it is taken as level with them, which narrows the chemical potentials' range or fixes them.", "At a charge of 0 the defect can capture a hole from the valence-band top, which frees 1.82 eV. The atoms then rearrange, by 9.3 amu^½ Å in mass-weighted distance, and give 0.70 eV to phonons, so the emission peaks at 1.13 eV. Of that relaxation, 0.26 eV is the correction for the cell's size, mostly for the ions' polarisation beyond it. The motion and its forces are only those within the cell. An atom moves by 1.5 Å or more, so that distance is too long if a like site lies nearer. By the forces that set off that motion, the phonons' mean energy is 52 meV, and so the Huang–Rhys factor is 13. That makes the band 0.45 eV wide at half its height in the cold, and 0.51 eV at 300 K. The two states' parabolas cross 0.45 eV up, which is the classical barrier to capture without light. Any error in HSE06's gap passes into these energies. One pair of parabolas doesn't describe so long a move, so the phonons' energy, the Huang–Rhys factor and the barrier can't be trusted. The hole is taken from its band's edge, though by this method it first traps itself in this crystal, by 0.66 eV, which would lower the zero-phonon line by as much. In our tests in GaN, this method's emission peaks were 0.15 to 0.9 eV too low.", "At a charge of −3 or above, the vacancy's holes can bond the anions around it in many ways. So further starting structures brought those anions together, or moved one towards the empty site. The most promising new structures, if any, were also relaxed in r²SCAN, and count where it finds them clearly lower. A still lower one isn't ruled out. The spin isn't settled, since with no unpaired electrons the charge of +1 lies only about 0.08 eV higher than with two; and with three unpaired electrons the charge of −2 lies only about 0.01 eV higher than with one. That near the conduction-band bottom, and at so high a charge, (−2/−3) and (−3/−4) may not lie in the gap at all, given the error of the correction for the cell's size.", "The closed shell at a charge of −5 didn't come out stable, but may be, since in r²SCAN the size correction and the valence-band top's move to HSE06's come to over two thirds of its level's height.", "At a charge of −5, where it isn't stable, the last carriers may be the band's own, which only so small a cell holds near the defect. The size correction reaches 7.4 eV, so the energy at a charge of −2, −3, −4 and −5 is less sure. The level (+3/+2) lies inside r²SCAN's own valence band, and would leave the gap if it moved with that edge to HSE06's. The level (−3/−4) lies inside r²SCAN's own conduction band, and would leave the gap if it moved with that edge to HSE06's. By this method, the last hole at a charge of +3 is bound hardly more deeply, if at all, than one that traps itself in the perfect crystal, which gains 0.66 eV with its self-interaction avoided. So it may belong or pass to the host, and that charge may not be stable. The charges 0 and −3 are stable by 0.11 eV at most, which is within this method's error, so they may not all be stable. Its structure at a charge of +3, +2 and +1 isn't described here, and may differ by bonds that are broken or made. Each charge's spin was chosen at a k-point that splits degenerate levels, and in PBEsol unless another came close there, so a higher one may be the true one. Only the nearest neighbours are listed, so longer bonds may be left out. HSE06 often makes so wide a gap too narrow, by a few tenths of an eV or, in the widest, by over 2 eV, so levels may lie further from one edge or both than is given, and one just inside the true gap may be missed. The edges' error also passes into the formation energies of charged states, and of those with a shallow or localised carrier."], "on_the_method": {"known_error": "This sort of defect wasn't checked systematically, but donors' levels deeper than 0.1 eV were 0.4 eV from measured ones on average, and anion vacancies' 0.6 eV; formation energies were 0.5 eV off for Schottky and Frenkel pairs, nearly all in halides, and a like calculation of neutral oxygen vacancies was 0.8 eV off."}}, "run_times": {"this_property": ["Our DFT code, r²SCAN single point (18 atoms, 75 k-points): 11 s on 4 vCPUs (Intel Xeon).", "Our DFT code, HSE06 single point with band energies (18 atoms, 75 k-points, bands at 1 k-point): 76 s on 16 vCPUs (Intel Xeon).", "Our DFT code, r²SCAN single point with band energies (18 atoms, 144 k-points, bands at 4 k-points): 13 s on 4 vCPUs (Intel Xeon).", "Our DFT code, r²SCAN DFPT Γ-point phonons, permittivity and Born charges with their ground state (18 atoms, 75 k-points, further k-points of its own for the field's response): 55 s on 16 vCPUs (Intel Xeon).", "pydefect, finite-size charge corrections, 84 runs: 2 to 4 s each on 4 vCPUs, summing to 3.0 min.", "Its runs, timed or not, include those on the perfect crystal, and any on an element, but not those behind its hull of competing phases."]}}